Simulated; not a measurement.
{"formula": "NaFeNbSe3", "space_group": "P2_1/m", "property": "magnetic ground state among collinear orders", "method": {"name": "r²SCAN", "program": "dft", "known_error": "On insulators without a U in our tests, it told rightly whether a magnet has a net moment or is an antiferromagnet in 124 of 135, missed measured ordered moments by 0.4 μB on average, and gave an order to 9 of 22 that really have none. Its competing phases and elements may have used any of our builds. Put on one zero, their energies agreed within 0.13 meV per atom in nine of ten, but about one magnetic run in fifty ended in another state."}, "notes": ["The moments are spins alone, and a site's is that within a sphere whose radius is about 0.4 of its atom's shortest bond.", "A label such as Se2 counts that element's sites, in the structure's order.", "r²SCAN's large moments can open a gap in a chalcogenide or pnictide of Fe, Co or Ni that is really a metal, as FeSe is, though a real gap may also be over twice as wide.", "r²SCAN puts the magnetic metals Cr, Fe and Co too low in energy beside many of their compounds, so this crystal's energy above the hull may be too high."], "caution": "Some of these results are doubtful; see the notes after them.", "structure": {"cell": {"a": 7.805, "b": 3.641, "c": 9.536, "beta": 111.35}, "sites": [["Na", "2e", 0.2362, 0.25, 0.2201], ["Fe", "2e", 0.4177, 0.25, 0.8985], ["Nb", "2e", 0.7938, 0.25, 0.3178], ["Se", "2e", 0.427, 0.25, 0.6497], ["Se", "2e", 0.7602, 0.25, 0.0369], ["Se", "2e", 0.938, 0.25, 0.6275]], "relaxed_in": "r²SCAN", "starting_structure": "a calculated one from the Open Quantum Materials Database"}, "values": {"magnetic_order": "antiferromagnetic", "kind_of_order_is_decided_in_this_method": false, "net_moment_μB_per_formula_unit": 0.0, "site_moments_μB": {"Fe": [2.85, -2.85], "Nb": [0.63, -0.63], "Se2": [0.06, -0.06]}, "list_of_orders": [{"order": "the ground state's order (spins opposed in none of the Fe–Fe pairs at 2.63 Å, all at 7.67 Å and all at 8.22 Å)", "energy_meV_per_magnetic_atom": -0.4}, {"order": "spins opposed in none of the Fe–Fe pairs at 2.63 Å, all at 7.67 Å and none at 8.22 Å", "energy_meV_per_magnetic_atom": -0.2}, {"order": "parallel spins on Fe with Nb opposed", "energy_meV_per_magnetic_atom": 0}, {"order": "spins opposed in none of the Fe–Fe pairs at 2.63 Å, none at 7.67 Å and all at 8.22 Å", "energy_meV_per_magnetic_atom": 0.4}, {"order": "spins opposed in all of the Fe–Fe pairs at 2.63 Å, none at 7.67 Å and all at 8.22 Å", "energy_meV_per_magnetic_atom": 118}]}, "ground_state": {"method": "r²SCAN", "program": "dft", "energy_above_hull_meV_per_atom": 21}, "notes_on_the_results": {"notes": ["By their coarse meshes of k-points, the list's energies can be several meV off.", "The magnetic order is undecided, since the lowest states are too close to rank with confidence. One of them has a net moment of 2.0 μB per formula unit, and the values are for another. Spins are parallel out to 2.63 Å, and opposed in all of the Fe–Nb pairs at 2.80 Å and in none of the Fe–Fe pairs at 3.64 Å.", "This is the lowest state found from 12 collinear starts. The list's distances and energies, per Fe or Nb atom, are from rougher runs with fewer k-points, on the structure relaxed from parallel spins. With the full k-points, and relaxed only where that promised a gain, this state lies 0.3 meV per Fe or Nb atom below the state whose large Fe spins are parallel. Relaxing this order promised next to no gain, so its structure is the one to which the parallel start relaxed. The gap depends on the order: in r²SCAN and on the same k-points, another state, with a net moment of 2.0 μB per formula unit, has no gap. The list leaves out further states, from +63 up. In the list, the state at 0 is a metal."]}}